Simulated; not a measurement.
{"formula": "LiCa2RuO6", "space_group": "P2_1/c", "property": "Bader charges", "method": {"name": "r²SCAN, with Bader's analysis of the density", "program": "our DFT code", "known_error": "In our tests on over 100 crystals, our DFT code's and VASP's mean charges of an element differed by 0.01 e in the median, and by about 0.3 e at most, in perchlorates, where our DFT code's match a calculation with all the electrons."}, "notes": ["A Bader charge is not an oxidation state: in a salt it's usually smaller, and in an alloy it also counts how the atoms share the space.", "Our own script averages the atoms' charges, and gives any maximum of the density on a bond between two like atoms of a non-metal or metalloid to those atoms.", "Electrons between the atoms, as in an electride, count as an atom's unless the density has a maximum there.", "The remaining notes are on the crystal's structure and ground state.", "Without a U, r²SCAN can turn an insulating oxide or halide with moments into a metal.", "r²SCAN can give a metal moments that are too large, or that the real one lacks, and can choose the wrong order."], "caution": "The crystal's structure or ground state is in some doubt; see the notes after the results.", "structure": {"cell": {"a": 5.326, "b": 5.583, "c": 9.183, "beta": 124.89}, "sites": [["Li", "2a", 0, 0, 0], ["Ca", "4e", 0.2312, 0.0666, 0.7467], ["Ru", "2d", 0.5, 0, 0.5], ["O", "4e", 0.1662, 0.186, 0.4557], ["O", "4e", 0.2715, 0.7185, 0.4514], ["O", "4e", 0.3494, 0.0247, 0.2594]], "relaxed_in": "r²SCAN", "starting_structure": "a calculated one from the Alexandria database"}, "values": {"mean_charges_e": {"Li": 0.91, "Ca": 1.61, "Ru": 2.35, "O": -1.08}, "mean_basin_volumes_Å3": {"Li": 2.9, "Ca": 11.3, "Ru": 8.7, "O": 13.0}}, "ground_state": {"method": "r²SCAN", "program": "our DFT code", "energy_above_hull_meV_per_atom": 43, "magnetic_order": "ferromagnetic"}, "notes_on_the_results": {"notes": ["The remaining notes are on the crystal's structure and ground state.", "The ground state leaves out spin–orbit coupling, which is strong on Ru, and can change or remove the moments, and with them the order and any gap."]}, "run_times": {"this_property": ["Our DFT code, r²SCAN single point with Bader charges (20 atoms, 480 k-points, spin-polarised): 35 s on 16 vCPUs (AMD EPYC)."]}}